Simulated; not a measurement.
{"material": "Ce(001) on MoN(10−10) (δ-MoN structure)", "family": "metal films on ceramics with which they would react", "design": {"metal": "Ce(001)", "substrate": "MoN(10-10)"}, "method": "The DFT code. r²SCAN+rVV10 with PAW at 450 eV, with spin where the film is Fe, Co, Ni or Cr. A film of four planes (six for Ga, Sb and Bi) is strained to share a cell with the ceramic's slab, usually of up to 140 atoms. PET-MAD picks the best of 16 placings, and DFT relaxes the ceramic's upper half and the film's two nearest planes, with the rest of the film rigid. Barriers use the bulk's HSE06 band edges. Each material's crystal, surface energy and band edges were calculated once beforehand, and aren't among a design's timed runs.", "check_against_measurements": {"summary": "This method failed its check. On 45 pairs that would react, changes in the work of adhesion were 1.3 J/m² from those of liquid drops, mostly read at second hand, where 0.45 was allowed and predicting none gives 0.94. Under half of the large changes had the right sign. The drops' works were divided by 0.78, for temperature. A real drop lies on the products of its reaction, while this film lies on the unreacted crystal. The angle was not scored, and the height and any barrier are unchecked.", "properties": {}}, "no_result": "A structure did not settle.", "run_times": ["search of a film's placings with PET-MAD (180 atoms): 184 s on 16 vCPUs (Intel Xeon).", "r²SCAN+rVV10 relaxation of a slab, 8 runs (52 to 180 atoms): 2,806 to 6,859 s each on 16 vCPUs (Intel Xeon).", "r²SCAN+rVV10 relaxation of a slab (128 atoms): 279 s on 16 vCPUs (Intel Xeon)."]}